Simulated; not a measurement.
{"formula": "LaPd3Al2", "space_group": "P6/mmm", "property": "orbital make-up of the electronic states", "method": {"name": "r²SCAN, with Löwdin's projections of the states", "program": "our DFT code", "known_error": "In our tests on 61 crystals, our DFT code and VASP agreed within 0.05 eV on a centre and 1 point on a share nine times in ten, but another choice of orbitals often changes a share by 10 to 60% of itself, and typically moves a centre by 0.1 eV, or by 0.3 for an early metal's d and 0.7 for a metal's p."}, "notes": ["Our DFT code projects the states on free atoms' orbitals, made orthogonal by Löwdin's method, and our own script averages over energy, so counts and shares are approximate.", "A shell's centre is the mean energy of the middle 80% of its filled states, over all its element's atoms, and its marks are the means around their 10% and 90% points. Its count includes its share of the bonds, so a formally empty shell has one too.", "Energies are from the Fermi level, and states are counted down to −12 eV, or −17 for La 5d and Al 3p. A shell may have gaps between its marks, so its centre is a mean and needn't be a level. Weight in a distant band can pull a mark far out, and the centre too.", "Densities of states are of both spins, and are converged to about 5%, except beside narrow peaks and in dips. Those at the Fermi level are averaged over about 0.1 eV, so beside a steep edge they take in its tail.", "The rest of the states lies in shells that aren't named, such as most elements' outer s, or in no orbital, as between the atoms. Most metals' empty p shells aren't projected on, so their neighbours' counts and shares take in part of that weight.", "The d shell of La is wide enough to take in part of the neighbours' states, so its weight in the filled states and at the Fermi level can be too high.", "The f shell of La is empty in the free atom, so its count is mixed in from other states, and its weight in the filled states and at the Fermi level depends much on the projection."], "caution": "The crystal's structure or ground state is in some doubt; see the notes after the results.", "values": {"filled_shells": {"La 5d": {"electrons_per_atom": 2.1, "centre_eV": -2.68, "lower_mark_eV": -6.2, "upper_mark_eV": -0.2}, "La 4f": {"electrons_per_atom": 0.2, "centre_eV": -2.27, "lower_mark_eV": -4.8, "upper_mark_eV": -0.3}, "Pd 4d": {"electrons_per_atom": 9.3, "centre_eV": -3.77, "lower_mark_eV": -5.4, "upper_mark_eV": -2.4}, "Al 3p": {"electrons_per_atom": 2.0, "centre_eV": -3.35, "lower_mark_eV": -6.2, "upper_mark_eV": -0.7}}, "states_at_the_fermi_level_per_eV_per_atom": 0.5, "mean_states_per_eV_per_atom_in_ranges_from_the_fermi_level": {"−1.5 to 0 eV": 0.38, "−0.3 to 0 eV": 0.43, "0 to 0.3 eV": 0.66, "0 to 1.5 eV": 0.64}, "shares_at_the_fermi_level_percent": {"La 5d": 31, "Al 3p": 22, "Pd 4d": 21, "La 4f": 3, "the rest": 23}, "states_at_the_fermi_level_per_eV_per_atom_of_its_element": {"La 5d": 0.92, "La 4f": 0.077, "Pd 4d": 0.21, "Al 3p": 0.33}}, "structure": {"cell": {"a": 5.665, "c": 3.949}, "sites": [["La", "1a", 0, 0, 0], ["Pd", "3g", 0.5, 0, 0.5], ["Al", "2c", "1/3", "2/3", 0]], "relaxed_in": "r²SCAN", "starting_structure": "a calculated one from the Alexandria database"}, "ground_state": {"method": "r²SCAN", "program": "our DFT code", "energy_above_hull_meV_per_atom": 15, "magnetic_order": "none"}, "notes_on_the_results": {"notes": ["Within 1.5 eV of the Fermi level the density of states, per eV and atom and averaged over about 0.1 eV, is highest (0.90) at +0.65 eV. It stays above half of that from −0.13 to +1.03 eV. Within 1.5 eV of the Fermi level it is lowest (0.28) at −0.75 eV.", "The remaining notes are on the crystal's structure and ground state.", "The crystal lies 15 meV per atom above another structure of this formula, one from OQMD in space group Pnma."]}, "run_times": {"this_property": ["Our DFT code, r²SCAN single point with density of states (6 atoms, 441 k-points, 3,332-point k-mesh for the density of states): 17 s on 4 vCPUs (AMD EPYC)."]}}